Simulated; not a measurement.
{"formula": "MnPSe3", "space_group": "R-3", "property": "relaxed structure and ground state", "method": {"name": "PBE", "program": "dft", "in_general": "The crystal is relaxed with density functional theory in a plane-wave PAW code, using PBE, a GGA functional, with spin. DFT starts from a learned potential's guess (PET-MAD or PET-OMat) where that lies near the starting structure, and from the starting structure too where the guess goes far. A few collinear magnetic orders are tried wherever a moment survives, and the relaxation keeps the starting symmetry unless such an order lowers it. All this is at 0 K, for perfectly ordered crystals, without zero-point energy, spin–orbit coupling, a Hubbard U or long-range dispersion forces."}, "structure": {"cell": {"a": 6.39, "c": 22.892}, "sites": [["Mn", "6c", 0, 0, 0.1667], ["P", "6c", 0, 0, 0.4511], ["Se", "18f", -0.0021, 0.3315, 0.2407]], "relaxed_in": "PBE", "starting_structure": "a calculated one from the Materials Project", "before_relaxation": {"space_group": "R-3", "cell": {"a": 6.4, "c": 20.716}, "sites": [["Mn", "6c", 0, 0, 0.1676], ["P", "6c", 0, 0, 0.4464], ["Se", "18f", 0.0017, 0.3378, 0.2488]]}}, "values": {"volume_Å3_per_atom": 26.99, "density_g_per_cm3": 3.97, "formation_energy_eV_per_atom": -0.274, "band_gap_eV": 0.97, "least_direct_gap_eV": 1.12, "magnetic_order": "antiferromagnetic", "net_spin_moment_μB_per_formula_unit": 0.0, "largest_atomic_spin_moment_μB": 4.21}, "notes_on_the_results": {"notes": ["Relaxed MnPSe₃: space group R-3, 10 atoms in the primitive cell, 26.99 Å³ per atom, 3.97 g/cm³", "Neighbours: Mn has 6 Se at 2.72 Å [MnSe₆ octahedron, angles 85 to 95°]. P has 3 Se at 2.22 Å and 1 P at 2.24 Å. Se has 1 P at 2.22 Å and 2 Mn at 2.72 Å. The shortest Mn–Mn distance is 3.69 Å.", "The strongest bonds, judged by their lengths, form layers, and the shortest contact between those is Se–Se at 4.74 Å.", "Formation energy: −0.274 eV per atom, from α-Mn (space group I-43m, taken as ferrimagnetic, unlike the real metal), black P (space group Cmce; measured enthalpies usually start from red P or else from white P, which lies higher) and trigonal Se (space group P3_121).", "Magnetism: antiferromagnetic, with no net moment. Spins are opposed in all of the Mn–Mn pairs at 3.69 Å. The spins form alternating (101) layers, 1.8 to 3.6 Å apart. The moments within atomic spheres, whose radii are about 0.4 of each atom's shortest bond and so grow with it, are Mn ±4.21 μB.", "This is the lowest state found from 13 collinear starts. On the structure relaxed from parallel spins, rougher runs with fewer k-points give the states these energies in meV per Mn, by the share of Mn–Mn pairs that are opposed: this order (all at 3.69 Å and all at 7.65 Å), −83; all at 3.69 Å and none at 7.65 Å, −83; 1/3 at 3.69 Å and all at 7.65 Å, −55; 1/3 at 3.69 Å and none at 7.65 Å, −55; parallel, 0. With each relaxed and with the full k-points, this state lies 83 meV per Mn below parallel spins. The list leaves out further states, from −44 up. In the list, the state at 0 is a metal.", "Band gap (PBE): 0.97 eV, indirect, from a point near k = (0.29, −0.14, 0.4) to a point near k = (0.65, −0.33, 0.05). The least direct gap is 1.12 eV, at a point near k = (0.57, −0.29, 0.8). Here k is in the reciprocal axes of the conventional cell."]}, "run_times": {"this_calculation": ["PBE single point, 7 runs (10 atoms, spin-polarised): from 6 s (50 k-points) to 17 s (196 k-points, light settings) on 4 vCPUs (AMD EPYC), summing to 83 s.", "PBE single point, 9 runs (20 atoms, spin-polarised, light settings): from 6 s (98 k-points) to 25 s (100 k-points) on 16 vCPUs, summing to 1.8 min.", "PBE relaxation, 6 runs (10 atoms, spin-polarised): from 6 s (196 k-points, 2 steps) to 33 s (196 k-points, 9 steps) on 16 vCPUs, summing to 98 s.", "PBE relaxation, 3 runs (10 atoms, spin-polarised): from 13 s (36 k-points, 5 steps) to 26 s (36 k-points, 6 steps) on 4 vCPUs (AMD EPYC), summing to 64 s.", "PBE single point with band energies, 2 runs (10 atoms, 196 k-points, spin-polarised): 12 s (bands at 65 k-points) and 13 s (bands at 48 k-points) on 16 vCPUs (AMD EPYC).", "PBE single point with band energies (10 atoms, 196 k-points, bands at 15 k-points, spin-polarised): 24 s on 4 vCPUs (AMD EPYC).", "Together these used 73 vCPU-minutes."]}}